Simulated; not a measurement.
{"formula": "Mg2CuZn2", "space_group": "Pmmn", "property": "plasma frequency and Fermi velocity", "method": {"name": "r²SCAN", "program": "The DFT code and BoltzTraP2 26.3.1", "known_error": "In our tests on 28 metals, its plasma frequencies missed the measured ones by 13% in the median and were mostly too high, most of all in the magnets Fe and FeSn, at 1.7 and 2.6 times the measured."}, "notes": ["BoltzTraP2 interpolated the bands from 2582 irreducible k-points. The sums over the Fermi surface are at 300 K, without spin–orbit coupling. The plasma frequency is Drude's, unscreened. All electrons are taken to have one mean free path λ, which isn't calculated. Correlations that make electrons heavier are left out."], "structure": {"origin_choice": 2, "cell": {"a": 3.094, "b": 4.304, "c": 12.049}, "sites": [["Mg", "2a", 0.25, 0.25, 0.1932], ["Mg", "2b", 0.25, 0.75, 0.5731], ["Cu", "2a", 0.25, 0.25, 0.8365], ["Zn", "2b", 0.25, 0.75, 0.0002], ["Zn", "2b", 0.25, 0.75, 0.3357]], "relaxed_in": "r²SCAN", "starting_structure": "a calculated one from the Alexandria database"}, "values": {"plasma_frequency_eV": 6.61, "rms_fermi_velocity_1e5_m_per_s": 9.88, "resistivity_times_mean_free_path_1e-16_ohm_m2": 11.8, "lowest_plasma_frequency_eV": 5.85, "highest_plasma_frequency_eV": 7.57, "resistivity_times_mean_free_path_along_best_axis_1e-16_ohm_m2": 9.26, "resistivity_times_mean_free_path_along_worst_axis_1e-16_ohm_m2": 14.5}, "ground_state": {"method": "r²SCAN", "program": "dft", "energy_above_hull_meV_per_atom": 96, "magnetic_order": "none"}, "notes_on_the_results": {"notes": ["The plasma frequency is 7.57 eV along b, 6.29 along a and 5.85 along c, with a root mean square of 6.61. On their own k-mesh, these sums have 0.27 states per eV and atom at the Fermi level.", "The resistivity times λ is 9.26 × 10⁻¹⁶ Ω m² along b, 12.8 along a and 14.5 along c, with a harmonic mean of 11.8.", "The remaining notes are on the crystal's structure and ground state.", "The crystal's relaxation began in space group P2_1/m with 10 atoms in the primitive cell, and ended within 0.03 Å of the higher symmetry of space group Pmmn."]}, "run_times": {"this_property": ["r²SCAN single point with band energies, 8 runs (10 atoms, 280 k-points): from 12 s (bands at 320 k-points) to 43 s (bands at 1,291 k-points) on 16 vCPUs, summing to 3.4 min.", "BoltzTraP2, band interpolation and Boltzmann transport, 4 runs (10 atoms, 7 bands): from 13 s (338 irreducible k-points) to 51 s (2,582 irreducible k-points) on 4 vCPUs (AMD EPYC), summing to 95 s.", "Together these used 61 vCPU-minutes."]}}